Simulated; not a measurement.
{"formula": "MnCo2Ga4", "space_group": "P4/mmm", "property": "phonon-limited electrical resistivity", "method": {"name": "An attempt at harmonic phonons and their coupling to each spin's electrons by linear response in PBEsol, without spin–orbit coupling, and then at the Boltzmann equation with the spins held as they came out, whose result our own script scales to the converged plasma energies", "program": "dft"}, "notes": ["Magnons and disorder of the spins are left out. They add to the resistivity and mix the two spins' currents, the more so the nearer the ordering temperature is, which isn't calculated here.", "These numbers are for spins that are held in order, which can itself make directions differ. If the real crystal orders only below 300 K, or not at all, then at 300 K its current isn't polarised, and any disordered moments may scatter more than the phonons do.", "It's in PBEsol since we don't run r²SCAN's linear response on magnets.", "The remaining notes are on the crystal's structure and ground state.", "r²SCAN puts the magnetic metals Cr, Fe and Co too low in energy beside many of their compounds, so one that has been made can seem unstable, most of all where that element is among its competing phases.", "r²SCAN can give a metal moments that are too large, or that the real one lacks, and can choose the wrong order."], "caution": "Some of these results are doubtful; see the notes after them.", "structure": {"cell": {"a": 4.041, "c": 5.855}, "sites": [["Mn", "1a", 0, 0, 0], ["Co", "1b", 0, 0, 0.5], ["Co", "1c", 0.5, 0.5, 0], ["Ga", "4i", 0, 0.5, 0.2703]], "relaxed_in": "r²SCAN", "starting_structure": "a calculated one from the Alexandria database"}, "values": {"resistivity_300K_microohm_cm": null}, "ground_state": {"method": "r²SCAN", "program": "dft", "energy_above_hull_meV_per_atom": 31, "magnetic_order": "antiferromagnetic", "kind_of_order_is_decided_in_this_method": false}, "notes_on_the_results": {"notes": ["No value is given. PBEsol loses or turns 54% of its moments, so the response would be of another state than the ground state's. Either state may be the real one.", "The run's numbers follow all the same. They may be far off.", "The DFT code relaxed the crystal again in PBEsol, starting from the ground state's magnetic order, where its volume is 5.3% smaller and its cell's proportions change by 2%. The moments within its atoms' spheres are 63% below the ground state's. Linear response gave its harmonic phonons and their coupling to each spin's electrons, on a mesh that stands for a supercell 11 Å wide.", "With the spins held as they came out, the Boltzmann equation gives a perfect crystal 109 μΩ cm from phonons at 300 K, as the inverse of its mean conductivity. It is 84.1 in the plane of a and b, and 272 along c. The mean free path, weighted by the current, is 3.05 nm.", "Carriers, in PBEsol: those of each spin have a plasma energy of 1.45 eV and 0.22 states per eV per atom, with λ = 0.40 and λ_tr = 0.45. λ_tr counts each collision by how much it turns the current.", "The two spins conduct alike along every direction, so the current isn't polarised.", "By Drude's formula, the resistivity is scaled from the plasma energies on the Fermi surface's mesh to the converged ones. On half as many points along each axis of that mesh, it differs by up to 1%. For any spin that carries much of the current, the full mesh's density of states is within 3% of the converged one. The phonons' own mesh wasn't refined. At q = (0.25, 0.25, 0) and q = (0.25, 0.25, 0.5) in the reciprocal axes of the cell that is given, where a distortion would double the magnetic cell, the phonons are merely interpolated, so an instability there could be missed.", "The remaining notes are on the crystal's structure and ground state.", "The magnetic order is undecided, since the lowest states are too close to rank with confidence.", "In its magnetic order, a distortion strains the crystal by up to 1.6%, which is averaged out in the structure that is given."], "on_the_method": {"known_error": "It leaves out magnons and disorder of the spins, and in our tests it gave 0.24 to 0.79 times the measured resistivities of seven magnets that are ordered at 300 K, and Fe's current a polarisation of 21%, against 77% measured in a film (arXiv:2412.20531). Those runs had passed the checks that this one failed."}}, "run_times": {"this_property": ["PBEsol single point, 2 runs (14 atoms, spin-polarised): 15 s (54 k-points) and 40 s (432 k-points) on 4 vCPUs (Intel Xeon).", "PBEsol relaxation (14 atoms, 200 k-points, spin-polarised, 7 steps): 17 s on 16 vCPUs (Intel Xeon).", "PBEsol DFPT electron–phonon coupling with its ground state and Boltzmann resistivity (14 atoms, 216 k-points, 8-point q-mesh, 4,096-point fine k- and q-mesh, spin-polarised): 72 min on 60 vCPUs (Intel Xeon).", "Together these used 72 vCPU-hours."]}}